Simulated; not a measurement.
{"formula": "La3Ru2Ga4", "space_group": "C2/m", "property": "electric field gradients and quadrupole couplings", "method": {"name": "r²SCAN", "program": "dft", "known_error": "In our tests on 74 crystals, 83 quadrupole couplings of various elements lay typically 10% from the measured ones, and within 25% four times in five, though small ones can be far off."}, "notes": ["The gradients are for atoms at rest. Vzz is the tensor's principal value of largest size. A coupling is the size of eQVzz/h, for the isotope's tabulated quadrupole moment Q (Stone, IAEA, INDC(NDS)-0833, 2021). A site's number counts its element's sites in the structure's order."], "caution": "Some of these results are doubtful; see the notes after them.", "structure": {"cell": {"a": 10.51, "b": 4.633, "c": 8.387, "beta": 101.21}, "sites": [["La", "2a", 0, 0, 0], ["La", "4i", 0.3838, 0, 0.3057], ["Ru", "4i", 0.3132, 0, 0.6284], ["Ga", "4i", 0.1052, 0, 0.4137], ["Ga", "4i", 0.2853, 0, 0.9147]], "relaxed_in": "r²SCAN", "starting_structure": "a calculated one from the Alexandria database"}, "values": {"sites": {"La1": {"Vzz_1e21_V_per_m2": 8.44, "asymmetry": 0.33, "isotope": "139La", "quadrupole_coupling_size_MHz": 42.0, "highest_NQR_line_MHz": 8.91}, "La2": {"Vzz_1e21_V_per_m2": 7.06, "asymmetry": 0.04, "isotope": "139La", "quadrupole_coupling_size_MHz": 35.2, "highest_NQR_line_MHz": 7.54}, "Ru": {"Vzz_1e21_V_per_m2": -5.65, "asymmetry": 0.57, "isotope": "101Ru", "quadrupole_coupling_size_MHz": 62.8, "highest_NQR_line_MHz": 17.8}, "Ga1": {"Vzz_1e21_V_per_m2": -5.81, "asymmetry": 0.92, "Vzz_axis": "along b", "isotope": "69Ga", "quadrupole_coupling_size_MHz": 24.0, "highest_NQR_line_MHz": 13.6}, "Ga2": {"Vzz_1e21_V_per_m2": 5.07, "asymmetry": 0.68, "Vzz_axis": "along b", "isotope": "69Ga", "quadrupole_coupling_size_MHz": 20.9, "highest_NQR_line_MHz": 11.3}}}, "ground_state": {"method": "r²SCAN", "program": "dft", "energy_above_hull_meV_per_atom": 71, "magnetic_order": "none"}, "notes_on_the_results": {"notes": ["By Löwdin's projections, Ga1's p orbital along the axis of Vzz holds 0.75 electrons, and the two across it 0.71 each on average; Ga2's p orbital along the axis of Vzz holds 0.68 electrons, and the two across it 0.78 each on average. These counts move charge from anions to cations, so they compare only between sites with like neighbours, and to about 0.03 electron. In our tests an imbalance of under 0.2 electron followed the gradient poorly.", "At La1, La2 and Ru, a coarser mesh of k-points may change the gradient by up to a quarter, or by 0.04 × 10²¹ V/m² where it is small.", "Where the asymmetry is near 1, Vzz's sign and axis say little."]}, "run_times": {"this_property": ["r²SCAN single point with electric field gradients, 2 runs (9 atoms): 22 s (960 k-points) and 39 s (1,920 k-points) on 16 vCPUs (AMD EPYC).", "r²SCAN single point (9 atoms, 480 k-points): 19 s on 16 vCPUs (AMD EPYC).", "Together these used 21 vCPU-minutes."]}}